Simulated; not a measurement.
{"formula": "Sc4MgZr", "space_group": "C2/m", "property": "magnetic ground state among collinear orders", "method": {"name": "r²SCAN", "program": "dft", "known_error": "On metals with no moment on V to Ni or in an f shell in our tests, it told rightly whether a magnet has a net moment or is an antiferromagnet in 4 of 7, gave moments to 7 of 18 that have no magnetic order, and made weak magnets' moments several times too large. Its competing phases and elements may have used any of our builds. Put on one zero, their energies agreed within 0.13 meV per atom in nine of ten, but about one magnetic run in fifty ended in another state."}, "notes": ["The moments are spins alone, and a site's is that within a sphere whose radius is about 0.4 of its atom's shortest bond.", "A label such as Sc1 counts that element's sites, in the structure's order.", "r²SCAN can give a metal moments that are too large, or that the real one lacks, and can choose the wrong order."], "caution": "Some of these results are doubtful; see the notes after them.", "values": {"magnetic_order": "antiferromagnetic", "kind_of_order_is_decided_in_this_method": true, "net_moment_μB_per_formula_unit": 0.0, "site_moments_μB": {"Sc1": [0.16, -0.16], "Zr": [0.53, -0.53]}, "list_of_orders": [{"order": "spins opposed in all of the Zr–Zr pairs at 4.61 Å, half at 5.63 Å and none at 6.51 Å (0.1 μB on Sc)", "energy_meV_per_magnetic_atom": -20}, {"order": "spins opposed in none of the Zr–Zr pairs at 4.61 Å, all at 5.63 Å and none at 6.51 Å (0.1 μB on Sc and 0.3 μB on Zr)", "energy_meV_per_magnetic_atom": -4.4}, {"order": "spins opposed in half of the Sc1–Zr pairs at 3.21 Å, none of the Sc1–Sc1 pairs at 3.30 Å, all of the Zr–Zr pairs at 4.61 Å, half at 5.63 Å and all at 6.51 Å (0.3 to 0.6 μB on Zr)", "energy_meV_per_magnetic_atom": -3.1}, {"order": "parallel spins (0.2 μB on Zr)", "energy_meV_per_magnetic_atom": 0}]}, "structure": {"cell": {"a": 10.23, "b": 4.612, "c": 6.531, "beta": 109.08}, "sites": [["Sc", "4i", 0.3325, 0, 0.1751], ["Sc", "4i", 0.3347, 0, 0.6595], ["Mg", "2a", 0, 0, 0], ["Zr", "2c", 0, 0, 0.5]], "relaxed_in": "r²SCAN", "starting_structure": "a calculated one from the Alexandria database"}, "ground_state": {"method": "r²SCAN", "program": "dft", "energy_above_hull_meV_per_atom": 79}, "notes_on_the_results": {"notes": ["By their coarse meshes of k-points, the list's energies can be several meV off.", "Spins are opposed in all of the Zr–Zr pairs at 4.61 Å and in half at 5.61 Å. The spins form alternating (110) layers, 4.2 Å apart.", "This is the lowest state found from 14 collinear starts. The list's distances and energies, per Zr, are from rougher runs with fewer k-points, on the structure relaxed from parallel spins. The order that ends lowest has half of Sc1–Zr at 3.21 Å, half of Sc1–Sc1 at 3.30 Å, all of Zr–Zr at 4.61 Å, half at 5.63 Å and none at 6.51 Å opposed. With the two compared states relaxed and with the full k-points, this state lies 24 meV per Zr below parallel spins. The list leaves out further states, from +1.8 up."]}}